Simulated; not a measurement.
{"property": "capture of carriers at a defect's level", "host": "silicon", "formula": "Si", "space_group": "Fd-3m", "defect": "an interstitial C", "symbol": "C_i", "level": "(0/-1)", "series": ["Capture at the levels of C_i in silicon", "Capture at the (0/-1) level of C_i in silicon, alone and with a neighbouring defect", "Capture at the (0/-1) level of interstitials in silicon", "Capture at the (0/-1) level of interstitial C, in several hosts"], "method": "Every value is calculated by DFT, and not measured, in our plane-wave PAW DFT code. Each is under its method's name: the screened hybrid HSE06; DD-r²SCAN, which is r²SCAN with a share of 1/ε∞ = 0.089 of unscreened exact exchange; the middle-range hybrid HISS; or plain r²SCAN, whose gap is too narrow. The cell has 216 sites, on r²SCAN's lattice, with a shifted 2×2×2 k-mesh and smooth cutoffs centred on 390 eV (HSE06, DD-r²SCAN, HISS and r²SCAN). Each charge's start came from a search of many sites, shapes and spins in r²SCAN and HSE06, on an earlier build. HSE06 relaxed those starts. To find two states that a downhill path joins, one charge's structure is then given the other charge and relaxed. Each method relaxed both states at those spins, and followed each along the line through the minima, with closed shells kept unpolarised. Lower electronic states were searched for at both minima's structures, and not at the other points. The points take a looser SCF tolerance than the default, which moved a test's energy by under 0.2 meV. Where the carrier leaves its orbital on the defect, the difference of the two curves is extended as a straight line. Levels have Kumagai and Oba's correction (Phys. Rev. B 89, 195205), and count from that method's own band edges. Cross-sections follow Alkauskas, Yan and Van de Walle (Phys. Rev. B 90, 075202), on each method's anharmonic curves. All take HSE06's electron–phonon coupling with the bands within 26 meV of the edge, uncorrected for the cell's charge, and a point charge's Sommerfeld factor at HSE06's harmonic mean mass. That analysis is by our own code. There is no spin–orbit coupling, dispersion term, vibrational entropy or narrowing of the gap by vibrations.", "lab_check": {"result": "This kind missed most of the marks that were set before it was compared with measurements. Only its levels passed. The figures are HSE06's, mostly for Si, Ge and GaN, and no gate oxide or silicon nitride was checked.", "levels": "Passed in HSE06 and DD-r²SCAN, and missed in the other two. 55 of 57 were found, and missed by 0.13 eV on average (10% of the gap), and by up to 0.67. DD-r²SCAN's missed by 0.13, HISS's by 0.18 and r²SCAN's by 0.28. Differences within a host missed by 0.14 eV, which is 90% of their mean size, though those over 0.2 eV had the right sign in 93% of pairs. The only three in oxides (Ga₂O₃ and ZnO) were all about 0.4 eV too shallow (34 to 71% of their depth). HSE06's gaps of GaN and AlN are 8% too narrow, and the other hybrids' 5 to 16% too wide. Oxides' gaps may be further off.", "relaxation_energies": "Missed. 20 were too large by 0.17 eV on average (53% of the measured mean), as an offset and not a factor, and the other hybrids' were larger still. In GaN about 0.07 eV of that comes from how the measured ones are defined. Changes within a host were good to 28%, and those over 0.1 eV had the right sign in 96% of pairs. Ten phonon energies were 37% too low, largely as they leave out the ions beyond the cell.", "light": "Missed. All 16 energies were too low, by 0.45 eV on average (17%; DD-r²SCAN's missed by 12% and HISS's by 11%) and by up to 1.3 in ZnO, though changes over 0.2 eV within a host all had the right sign. Ten widths in GaN were within 11% on average, but their order was unreliable.", "cross_sections": "Missed badly. 30 of 44 got a value. The 16 that release under three times their relaxation energy were off by a median factor of 10, and by up to 10⁵. The other 14 were off by a median factor of about 6,000, and by up to 10¹⁰ or more, nearly all too low, as were all 7 at attractive centres.", "barriers": "Missed. The cross-sections' own had a value for only 11, which missed by 0.02 eV on average, or as much as their size. Of the 16 classical barriers on the curves, 8 were under 0.1 eV, and the rest were 0.12 to 2.3 eV. So a high barrier or a small cross-section here doesn't show that the real capture is slow."}, "known_error": "A random sample, of 69 levels of 25 defects, was repeated in HSE06 in a cell about twice as large, at one k-point. In gaps over 2 eV the levels moved by 0.3% of the gap on average, the relaxation energies by 1.5% of their mean and the barriers by 5% of theirs. In narrower gaps those were 1.3%, 7% and 27%, the last mostly in a few cases. Cross-sections typically moved under twofold, but at worst by over 10⁵ (in Ge). By the later, fuller set of those repeats, about one in nine distances between the minima, and one in seven Huang–Rhys factors, moved by 10% or more. Searching 26 crossings in all coordinates changed their barriers by about 20% of their mean, and lowered 5 by over 0.1 eV. In a small cell, VASP's HSE06 repeated 172 sums of the two relaxation energies to 0.3% of their mean in the wider gaps, and to 0.5% in the narrower. In one more it ended in another electronic state, and was 55% higher. A barrier that rests on an extended curve is rough. Searching 61 defects again, with three times the random moves, found a lower state at 7 of their 183 stable charges (4%).", "definitions": "Q is the mass-weighted distance along the straight line from the higher charge's minimum (x = 0) to the lower's (x = 1). A charge's relaxation energy is its energy at the other's structure above its own minimum. Its phonon energy is from the cell's curvature along Q about that minimum, and its Huang–Rhys factor counts the phonons in its relaxation. A barrier on the curves is the least classical energy at which the two states meet, with the carrier at its band's edge. Tunnelling or a crossing off the line can make a real activation energy far lower, and a repulsive centre's field adds to it. Marcus's is (released − λ)²/4λ, for the mean relaxation energy λ, where the two are within twofold. A capture is inverted if it releases more than the final charge's relaxation energy. Light's energies are vertical ones, between the level and that band's edge. They're given where they lie in the gap and both charges keep the carrier on the defect, and don't show that it glows. A width is at half height, for a Gaussian. It takes one vibration along the line for all those in the cell, and so is narrower than they would give wherever soft and stiff ones both take part. A cross-section is for direct capture by many phonons alone, into one final structure, and is the coefficient over √(3kT/m), with the density-of-states mass. It leaves out capture through excited or hydrogen-like states, other vibrations, Auger capture and light, so a real one can be far larger. The carrier is taken to be in its band, though many oxides trap holes by themselves. A host's atom between the sites, with an empty site beside it, has sometimes just swung aside by about 1 Å, with its bonds whole. A small v is a vacancy.", "notes_with_values_in_HSE06_unless_they_name_another_method": ["Some of these results are doubtful; see the notes after them."], "band_gap_eV": {"HSE06": 1.14, "DD-r²SCAN": 1.15, "HISS": 1.42, "r²SCAN": 0.77}, "level_above_valence_band_eV": {"HSE06": 1.02, "DD-r²SCAN": 0.94, "HISS": 1.26, "r²SCAN": 0.71}, "distance_between_the_minima_u½Å": {"HSE06": 1.69, "DD-r²SCAN": 1.67, "HISS": 1.54, "r²SCAN": 1.63}, "longest_move_of_an_atom_Å": {"HSE06": 0.29, "DD-r²SCAN": 0.29, "HISS": 0.26, "r²SCAN": 0.28}, "states": [{"charge": 0, "net_spin_μB": 0, "structure_in_HSE06": "One C lies between the sites, with 3 Si at 1.73 to 1.81 Å.", "relaxation_energy_eV": {"HSE06": 0.17, "DD-r²SCAN": 0.17, "HISS": 0.18, "r²SCAN": 0.15}, "phonon_energy_meV": {"HSE06": 22, "DD-r²SCAN": 23, "HISS": 25, "r²SCAN": 22}, "Huang_Rhys_factor": {"HSE06": 7.5, "DD-r²SCAN": 7.4, "HISS": 7.1, "r²SCAN": 6.7}}, {"charge": -1, "net_spin_μB": 1, "structure_in_HSE06": "One C lies between the sites, with 3 Si at 1.76 to 1.80 Å.", "relaxation_energy_eV": {"HSE06": 0.06, "DD-r²SCAN": 0.07, "HISS": 0.07, "r²SCAN": 0.05}, "phonon_energy_meV": {"HSE06": 19, "DD-r²SCAN": 20, "HISS": 21, "r²SCAN": 19}, "Huang_Rhys_factor": {"HSE06": 3.3, "DD-r²SCAN": 3.3, "HISS": 3.3, "r²SCAN": 2.9}}], "electron_capture": {"reaction": "C_i(0) + e⁻ → C_i(-1)", "centre": "neutral", "energy_released_eV": {"HSE06": 0.12, "DD-r²SCAN": 0.2, "HISS": 0.16, "r²SCAN": 0.06}, "barrier_on_the_curves_eV": {"HSE06": "not found, as the level stops moving", "DD-r²SCAN": "not found, as the level stops moving", "HISS": "not found, as the level stops moving", "r²SCAN": "not found, as the level stops moving"}, "emitted_light_eV": {"HSE06": 0.06, "DD-r²SCAN": 0.14, "HISS": 0.09}, "its_width_at_0_K_eV": {"HISS": 0.04}, "absorbed_light_that_frees_the_carrier_eV": {"HSE06": 0.29, "DD-r²SCAN": 0.37, "HISS": 0.34, "r²SCAN": 0.21}, "no_cross_section": "The curves give none."}, "hole_capture": {"reaction": "C_i(-1) + h⁺ → C_i(0)", "centre": "attractive", "energy_released_eV": {"HSE06": 1.02, "DD-r²SCAN": 0.94, "HISS": 1.26, "r²SCAN": 0.71}, "barrier_rests_on_an_extended_curve_in": "DD-r²SCAN and HISS", "barrier_on_the_curves_eV": {"HSE06": "not found, as the level stops moving", "DD-r²SCAN": "1.1 to over 2.5, by where the extension begins", "HISS": "over 1.3", "r²SCAN": "not found, as the level stops moving"}, "emitted_light_eV": {"HSE06": 0.85, "DD-r²SCAN": 0.78, "HISS": 1.08, "r²SCAN": 0.56}, "its_width_at_0_K_eV": {"HSE06": 0.15, "DD-r²SCAN": 0.15, "HISS": 0.17, "r²SCAN": 0.14}, "absorbed_light_that_frees_the_carrier_eV": {"HSE06": 1.08, "DD-r²SCAN": 1.01, "HISS": 1.33, "r²SCAN": 0.76}, "no_cross_section": "The curves give none."}, "agreement_between_methods": {"the_level_lies": {"in the gap's upper half": "HSE06, DD-r²SCAN, HISS and r²SCAN"}, "the_electron's_capture_is": {"inverted": "HSE06, DD-r²SCAN, HISS and r²SCAN"}, "the_hole's_capture_is": {"inverted": "HSE06, DD-r²SCAN, HISS and r²SCAN"}, "range_of_λ_among_the_hybrids_as_percent_of_its_mean": 7}, "atoms_in_HSE06": {"orbital_that_takes_the_carrier": "By Löwdin's projections at x = 0.5 and one k-point, which can make like atoms differ, it has 45% on Si1 (mostly p), and 9% on the half of the atoms that is furthest from the defect.", "bonds_and_near_distances_that_change_most_Å_from_0_to_-1": ["Si1–C1 1.728 → 1.762", "Si7–Si10 2.410 → 2.435", "Si6–Si2 2.460 → 2.440", "Si7–Si3 2.460 → 2.444", "Si4–Si8 2.334 → 2.318", "Si5–Si9 2.334 → 2.318"], "columns": "atom | place at x = 0, in Å from the defect's middle | move to x = 1, in Å | moments at x = 0 and 1, in μB", "nearest_atoms": ["C1 | 0.00 0.00 0.00 | 0.00 0.00 0.02 | 0.00 0.03", "Si1 | 0.00 0.00 1.73 | -0.20 0.20 0.03 | 0.00 0.33", "Si2 | 1.22 -1.23 -0.52 | -0.01 0.01 0.03 | 0.00 0.02", "Si3 | -1.23 1.22 -0.52 | 0.01 -0.01 -0.02 | 0.00 0.04", "Si4 | 1.47 1.47 2.69 | -0.01 -0.01 0.00 | 0.00 0.04", "Si5 | -1.47 -1.47 2.69 | 0.01 0.01 0.00 | 0.00 0.04", "Si6 | 2.57 -2.57 1.04 | 0.00 0.00 -0.01 | 0.00 0.01", "Si7 | -2.57 2.57 1.04 | 0.04 -0.04 0.00 | 0.00 0.05", "Si8 | -0.01 2.79 3.92 | 0.03 0.00 0.00 | 0.00 0.02", "Si9 | -2.79 0.01 3.92 | 0.00 -0.03 0.00 | 0.00 0.02", "Si10 | -4.00 4.00 -0.27 | 0.01 -0.01 0.02 | 0.00 0.04"]}, "curves_in_HSE06": {"columns": "x | Q in u½Å | the cell's energy in eV above its own minimum, of C_i(0) | of C_i(-1). Brackets mark a point that the curve leaves out, as one charge's electrons are changing their state there or before it, and a dash one that wasn't obtained.", "points": ["-3.83 | -6.47 | 2.588 | –", "-2.83 | -4.79 | 1.406 | –", "-1.87 | -3.17 | 0.605 | (0.418)", "-0.91 | -1.54 | 0.141 | 0.135", "0.00 | 0.00 | 0.000 | 0.063", "0.25 | 0.42 | 0.011 | 0.044", "0.50 | 0.85 | 0.042 | 0.023", "0.75 | 1.27 | 0.095 | 0.007", "1.00 | 1.69 | 0.168 | 0.000", "2.04 | 3.45 | (0.677) | 0.182", "2.82 | 4.78 | (1.237) | 0.626", "3.65 | 6.17 | – | (1.197)", "4.68 | 7.93 | – | (2.802)"]}, "host_crystal": {"primitive_cell_Å": ["0.0000 2.7221 -2.7221", "-2.7221 -2.7221 0.0000", "0.0000 2.7221 2.7221"], "supercell_matrix": [[-3, -6, -3], [-3, 0, 3], [-3, 0, -3]], "nearest_image_Å": 16.3, "means_over_directions_in_HSE06": {"optical_permittivity": 11.22, "static_permittivity": 11.2}, "masses_of_one_band_and_valley_in_HSE06": {"electron": {"density_of_states": 0.32, "harmonic_mean": 0.26}, "hole": {"density_of_states": 0.57, "harmonic_mean": 0.22}}}, "notes_on_the_results": {"notes_with_values_in_HSE06_unless_they_name_another_method": ["In HSE06, DD-r²SCAN, HISS and r²SCAN the level stops moving along the line before it reaches the conduction band. An excited state, which an extended curve may follow, or other motions could still take it there, so this doesn't show that electrons are captured slowly.", "In HSE06 and r²SCAN the level stops moving along the line before it reaches the valence band. An excited state, which an extended curve may follow, or other motions could still take it there, so this doesn't show that holes are captured slowly.", "In DD-r²SCAN the range of the hole's barrier includes an extension from a point at which two orbitals seem to mix, which tends to be too high."]}, "run_times": ["HSE06 relaxation and search for lower electronic states in our DFT code, 3 runs (217 atoms): 36 to 44 s each on one H100.", "HSE06 in our DFT code: both charges' relaxations, the points of both curves, and the searches for lower electronic states (217 atoms): 358 s on one H100.", "HSE06 relaxation of the perfect supercell, and band edges in the primitive cell, in our DFT code (216 atoms): 16 s on one H200.", "HSE06 electron–phonon couplings with the band edges in our DFT code (217 atoms): 341 s on one H100.", "DD-r²SCAN in our DFT code: both charges' relaxations, the points of both curves, and the searches for lower electronic states (217 atoms): 534 s on one H100.", "DD-r²SCAN relaxation of the perfect supercell, and band edges in the primitive cell, in our DFT code (216 atoms): 20 s on one H200.", "HISS in our DFT code: both charges' relaxations, the points of both curves, and the searches for lower electronic states (217 atoms): 447 s on one H100.", "HISS relaxation of the perfect supercell, and band edges in the primitive cell, in our DFT code (216 atoms): 29 s on one H200.", "r²SCAN in our DFT code: both charges' relaxations, the points of both curves, and the searches for lower electronic states (217 atoms): 3,255 s on 32 vCPUs (AMD EPYC 9755).", "r²SCAN relaxation of the perfect supercell, and band edges in the primitive cell, in our DFT code (216 atoms): 44 s on 32 vCPUs (AMD EPYC)."]}